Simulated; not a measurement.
{"formula": "BaPt2Si", "space_group": "Pnma", "property": "electric field gradients and quadrupole couplings", "method": {"name": "r²SCAN", "program": "dft", "known_error": "These runs use's own PAW data, which differ from the ground state's."}, "notes": ["The gradients are for atoms at rest. Vzz is the tensor's principal value of largest size. A coupling is the size of eQVzz/h, for the isotope's tabulated quadrupole moment Q (Stone, IAEA, INDC(NDS)-0833, 2021). A site's number counts its element's sites in the structure's order.", "Spin–orbit coupling is left out, which can move the gradients at and beside Pt. In our tests it moved some heavy elements' by next to nothing, and Bi's in Bi₂Se₃ by over half."], "caution": "Some of these results are doubtful; see the notes after them.", "structure": {"cell": {"a": 7.4, "b": 4.431, "c": 11.042}, "sites": [["Ba", "4c", 0.1439, 0.25, 0.1244], ["Pt", "4c", 0.1017, 0.25, 0.4392], ["Pt", "4c", 0.1645, 0.25, 0.8059], ["Si", "4c", 0.4706, 0.25, 0.8629]], "relaxed_in": "r²SCAN", "starting_structure": "a calculated one from the Alexandria database"}, "values": {"sites": {"Ba": {"Vzz_1e21_V_per_m2": -9.11, "asymmetry": 0.14, "isotope": "137Ba", "quadrupole_coupling_size_MHz": 52.0, "highest_NQR_line_MHz": 26.1}, "Pt1": {"Vzz_1e21_V_per_m2": 28.7, "asymmetry": 0.38, "Vzz_axis": "at 64° to its shortest bond (to Si)"}, "Pt2": {"Vzz_1e21_V_per_m2": 37.9, "asymmetry": 0.94, "Vzz_axis": "at 64° to its shortest bond (to Si)"}, "Si": {"Vzz_1e21_V_per_m2": -2.0, "asymmetry": 0.05}}}, "ground_state": {"method": "r²SCAN", "program": "dft", "energy_above_hull_meV_per_atom": 25, "magnetic_order": "none"}, "notes_on_the_results": {"notes": ["By Löwdin's projections in the DFT code, Pt1's d orbitals hold 9.05 electrons, and dxy + dx²−y² − (dxz + dyz)/2 − dz² is −0.16, with z along the axis of Vzz; Pt2's d orbitals hold 9.12 electrons, and dxy + dx²−y² − (dxz + dyz)/2 − dz² is −0.05, with z along the axis of Vzz. These counts move charge from anions to cations, so they compare only between sites with like neighbours, and to about 0.03 electron. A positive imbalance makes Vzz more positive, but uneven p orbitals, which aren't counted, often outweigh it.", "The gradient at Pt1 and Pt2 is what is left of large parts that cancel.", "At Ba and Si, a coarser mesh of k-points may change the gradient by up to a quarter, or by 0.04 × 10²¹ V/m² where it is small.", "We haven't compared a gradient at Pt1 and Pt2 with measurement, so the known error doesn't cover it.", "Where the asymmetry is near 1, Vzz's sign and axis say little."]}, "run_times": {"this_property": ["r²SCAN single point with electric field gradients (16 atoms, 480 k-points): 92 s on 4 vCPUs (Intel Xeon).", "r²SCAN single point with electric field gradients on a coarser k-mesh as a check (16 atoms, 240 k-points): 86 s on 4 vCPUs (Intel Xeon).", "r²SCAN single point (16 atoms, 240 k-points): 22 s on 16 vCPUs (AMD EPYC).", "Together these used 18 vCPU-minutes."]}}